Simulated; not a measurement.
{"formula": "Mg3Au4Ge", "space_group": "R-3m", "property": "relaxed structure and formation energy", "method": {"name": "r²SCAN", "program": "dft", "known_error": "On alloys and other crystals with few anions or none in our tests, it missed measured formation enthalpies by 0.05 eV per atom and volumes by 1.5% on average. Its competing phases and elements may have used any of our builds. Put on one zero, their energies agreed within 0.13 meV per atom in nine of ten, but about one magnetic run in fifty ended in another state."}, "notes": ["A learned potential took the relaxation's first steps, and DFT finished it. No distortion of lower symmetry was looked for, except any that an order of spins or orbitals brings, so the crystal may be unstable against one.", "The values with spin–orbit coupling rest on a further run, with no atom moved. All the others leave it out.", "The hull is built from a list of measured and predicted phases of these elements, in the same method. Most of those were relaxed by a learned potential and then loosely by DFT, which in a few left the potential's cell as it was.", "In our tests the cohesive energies of 22 transition metals missed by 0.4 eV per atom on average, and a compound carries its elements' errors in proportion.", "The states at the Fermi level are averaged over about 0.1 eV.", "A label such as Mg1 counts that element's sites, in the structure's order.", "The formation energy is relative to hcp Mg, fcc Au and diamond Ge.", "Our list of phases has no other structure of this formula, so none was compared."], "structure": {"cell": {"a": 4.611, "c": 22.996}, "sites": [["Mg", "3a", 0, 0, 0], ["Mg", "6c", 0, 0, 0.2496], ["Au", "6c", 0, 0, 0.122], ["Au", "6c", 0, 0, 0.3716], ["Ge", "3b", 0, 0, 0.5]], "relaxed_in": "r²SCAN", "before_relaxation": {"source": "a calculated one from the Alexandria database", "space_group": "R-3m", "cell": {"a": 4.667, "c": 23.19}, "sites": [["Mg", "3a", 0, 0, 0], ["Mg", "6c", 0, 0, 0.2485], ["Au", "6c", 0, 0, 0.1224], ["Au", "6c", 0, 0, 0.3703], ["Ge", "3b", 0, 0, 0.5]]}}, "values": {"formation_energy_eV_per_atom": -0.401, "energy_above_hull_meV_per_atom": 85, "cohesive_energy_eV_per_atom": 3.24, "band_gap_eV": 0.0, "states_at_fermi_level_per_eV_per_atom": 0.29, "unenhanced_sommerfeld_coefficient_mJ_per_K2_per_mol_of_atoms": 0.67, "density_g_per_cm3": 10.98, "volume_Å3_per_atom": 17.64, "magnetic_order": "none", "formation_energy_with_spin_orbit_eV_per_atom": -0.402, "band_gap_with_spin_orbit_eV": 0.0, "states_at_fermi_level_with_spin_orbit_per_eV_per_atom": 0.29, "dimensions_of_bonding": 3, "is_polar": false, "nearest_neighbours_Å": {"Mg–Au": 2.8, "Au–Ge": 2.85}, "neighbours": {"Mg1": "8 Au (6 at 2.80 and 2 at 2.81 Å) and 6 Mg at 3.29 Å", "Mg2": "8 Au at 2.80 to 2.93 Å, 3 Ge at 3.27 Å and 3 Mg at 3.29 Å", "Au1": "5 Mg (3 at 2.80, 1 at 2.81 and 1 at 2.93 Å), 3 Ge at 2.85 Å and 6 Au (3 at 3.29 and 3 at 3.36 Å)", "Au2": "7 Mg (3 at 2.80, 1 at 2.81 and 3 at 2.86 Å), 1 Ge at 2.95 Å and 6 Au (3 at 3.19 and 3 at 3.29 Å)", "Ge": "8 Au (6 at 2.85 and 2 at 2.95 Å) and 6 Mg at 3.27 Å"}, "lowest_mixture_of_other_formulas": [{"formula": "Mg2Au3", "space_group": "I4/mmm", "share_of_atoms": 0.625, "formation_energy_eV_per_atom": -0.533, "structure_is_from": "Alexandria"}, {"formula": "MgAu", "space_group": "Pm-3m", "share_of_atoms": 0.25, "formation_energy_eV_per_atom": -0.61, "structure_is_from": "the Materials Project"}, {"formula": "Ge", "share_of_atoms": 0.125}], "energy_above_that_mixture_meV_per_atom": 85}, "notes_on_the_results": {"notes": ["No lower state came from starting with parallel spins."]}, "run_times": {"relaxation_and_ground_state": ["The learned potential PET-MAD, first guess at the structure, which DFT may not use (8 atoms): 9 s on 4 vCPUs (AMD EPYC).", "r²SCAN single point, 5 runs (8 atoms): from 8 s (256 k-points, light settings) to 19 s (784 k-points) on 4 vCPUs (AMD EPYC), summing to 62 s.", "r²SCAN relaxation (8 atoms, 256 k-points, 5 steps): 14 s on 4 vCPUs (AMD EPYC).", "r²SCAN single point with band energies (8 atoms, 392 k-points, bands at 154 k-points): 9 s on 16 vCPUs (AMD EPYC).", "r²SCAN single point with density of states (8 atoms, 196 k-points, 1,568-point k-mesh for the density of states): 12 s on 4 vCPUs (AMD EPYC).", "r²SCAN+SOC single point with density of states (8 atoms, 196 k-points, 1,568-point k-mesh for the density of states): 20 s on 16 vCPUs (AMD EPYC).", "Together these used 14 vCPU-minutes."]}}